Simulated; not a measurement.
{"film": "Cu", "face": "Cu(111)", "precursor": "Cu(P(CH3)3)(acac)", "co_reactants": ["O3", "H2"], "abbreviations": {"Hacac": "acetylacetone (enol), C5H8O2", "acac": "acetylacetonate, C5H7O2"}, "about": "A calculated cycle of thermal atomic layer deposition (ALD), in growth on one face of the film itself, so it says nothing of nucleation on another material. Its values are calculated, and use a measurement only where they say so. The precursor and the process may never have been tried, and volatility wasn't calculated. * marks an adsorbed species, (g) a gas and (s) a solid. Formulas show which atoms are joined, and no multiple bonds.", "caveat": "In rev-vdW-DF2's tests of this slab with Cl, CO and an adatom, a finer k-mesh than the energies' moved an energy of adsorption by up to 0.02 eV (1.4%), a wider cell (where the site was the same) by 0.03 eV (2.2%), and more held layers by 0.04 eV (3.0%), where the percentages are of those energies' mean size.", "series": ["Thermal ALD on Cu(111) with O3 and then H2, in which the metal's precursor changes", "Thermal ALD on Cu(111) from Cu(P(CH3)3)(acac), in which the co-reactant changes", "Thermal ALD from Cu(P(CH3)3)(acac) and O3 and then H2, in which the film or its face changes"], "conditions": "Cu(P(CH3)3)(acac) at 10 Pa for 2 s, then O3 at 100 Pa for 10 s, then H2 at 100 Pa for 10 s, each followed by 5 s in vacuum.", "method": {"slab": "The slab was cut from the crystal at rev-vdW-DF2's lattice (a = 3.608 Å), and is 6.2 Å thick, with its lowest 50% of atoms held.", "dft": "Plane-wave PAW DFT in our DFT code. Each adsorbed fragment and each step was calculated alone on a slab about 11 to 14 Å wide. Learned potentials proposed poses and paths, and rev-vdW-DF2 gave the structures and the adsorbates' harmonic vibrations. r²SCAN+rVV10, optB88-vdW and RPBE are single points on those. optB88-vdW is close kin to rev-vdW-DF2, so their agreement shows little. RPBE has no dispersion, and can leave a molecule unbound on those structures, which acts as a false barrier to its landing, so its kinetics means little for bulky precursors.", "network": "The steps were listed by rule: the loss of each ligand, the scissions of small fragments, chosen transfers of H and of ligands, and the ways to volatile products. A step outside that list may be faster. A metal complex or silane that any of our cycles doses is taken only in the pose in which it lands, even where a step makes it on the face. Some have a form that is lower by 0.2 to about 2 eV, so such a step can be far too slow. A larger ligand breaks down only by the one or two routes that a rough search with the learned potential PET-MAD found easiest, and takes H in one order. That choice matters: for one Ru precursor, adding other cycles' carbon fragments cut the growth 7 to 600 times, and the precursor's own deposition thousands of times.", "rates": "Harmonic transition-state theory, on the adsorbates' own modes less a saddle's lowest, with those under 50 cm⁻¹ raised to that, and ideal gases with their full entropy. There's no tunnelling, and equivalent paths count once. Diffusion and a molecule's landing in its adsorbed state are assumed to have no barrier. An atom joins or leaves a solid, with no barrier, as a bare adatom. On a flat face a lone one usually lies well above the solid, so the last ligand may leave more easily at a real step or island. A metal atom can also do so with one of the face's O, as at a kink, and in a further run with one halogen. Either can give etching, which may or may not be real. Where DFT's layers of a compound film's own elements, or of Al or Zn, gather into islands, atoms also pass straight between those and the solids, which can speed etching as well as growth, though a step's values are a lone adatom's. Other atoms first have to leave theirs.", "simulation": "Our own mean-field rate equations, with 15 sites a nm² and nothing fitted to measurements, ran from the clean face for up to 100 cycles. Residues can go on building up for thousands, so even a growth that isn't marked as still changing may later fall, or stop. By-products never return, one with a metal, Si or B but no C or H leaves no faster than its vapour pressure in that functional allows (where it isn't also a reactant, and the calculated solids and 100 Pa of O2 can make it up; RPBE's is often many powers of ten above the others', and can give false etching), and the face keeps its structure. In a cycle, residues stay on top and block the face, and a solid that their chemical potentials favour is only noted. The precursor was also run by itself, on the steps that all its cycles on this face share, and once more with its metal's carbides, nitrides, oxides and phosphides free to grow and one atomic layer of the film within reach. Any carbon of its own can also become graphite, with no barrier, in a third such run, and in no other. In those three its own O, and its N except on a nitride, are crowded as its other fragments are. No other solid has a surface of its own, so the model can miss the growth of an oxide that ends a real window. The cycles ended sooner only where they repeated exactly, or were very slow to integrate. Any others are marked as still changing if their deposit varied by over 5% plus 0.005 atoms a nm² in the last 30, unless they swing. A swing's mean can depend on the time steps. Bare foreign adatoms that are under 1e-20 a site name no solid, unless the face also holds islands of them, or bare carbon chains.", "crowding": "A fragment's binding weakens as in DFT's layers of it, or of one with the same two or more atoms other than H, and steeply beyond the densest, which a small cell can make too sharp for a large ligand. Any other, and NH3, is raised by the layer's spreading pressure times its van der Waals footprint, and if it's volatile by at most its binding. Any attraction in DFT's layers is left out, unless single atoms gather into islands. A gas with a calculated vapour pressure counts as volatile above 1e-4 Pa, a sharp switch that can itself start or stop the growth. Only this cycle's own layers lend their curves, so another cycle on this face may crowd the same fragment differently. A molecule that may lie on top of the layer takes almost no room, so one that evaporates slowly can pile up past a layer. A metal complex's saddle is raised as its reactants are, and any other by the mean of its two sides. There are no hydrogen bonds between unlike species, so NH3 and H2O are hindered too much. In 5678 of our rev-vdW-DF2 calculations of a fragment or a saddle in a layer of another, made after this rule was chosen, the mean rise was 0.52 eV, and 0.80 eV by this rule, whose mean error was 0.50 eV (77% of the rises' mean size). 40% of those layers were of O, CO, Cl or F, and 75% on pure metals. A full layer can jam, since a step's products need their whole size in it, which can give a false lack of growth. Growth can be very sensitive to those sizes: making one residue 7% smaller cut one cycle's a hundredfold, and giving fragments that differ only in H their own sizes, in place of one, moved some onsets by over 200 K, in several functionals alike. The model also assumes that H crowds only H, that bare metal atoms crowd only each other, that a co-reactant's own O, N, halogen, Si, B, Al or Zn species crowd only each other (but for O beside a halide or oxide precursor), and that all the rest crowd each other. In DFT's layers those groups do crowd each other. The assumption stands in for a real layer's defects and for reactions on top of it, so the groups' amounts can add up to more than a real face holds. One further run has a single group. Where a layer was calculated in two cells, and its lone fragment binds more strongly in the wider one than in the narrower, that gain is left out, as is any smaller repulsion."}, "checks_against_measurements": ["This model missed our pass mark against published processes (70% of each outcome right, and temperatures within 50 K, better than guessing their median and 75% in order). So did an earlier version, whose cases guided its changes. It ran at its own doses, on flat faces, and is fitted to no case, but wasn't built blind to any. Growth counted, self-limited or not, at any temperature that the paper tried, unless one foreign solid stayed favoured. The figures are rev-vdW-DF2's. Its new cases are too few for a pass. Of 6 processes that grew the metal, it grew it in 3, but all of those are just old cases with one more dose. In 6 that grew an oxide or a nitride, it grew no metal, but nothing else either. For 7 precursors, its temperatures of decomposition were a mean 219 K from the published ones (42% of the absolute temperature; +162 K with its sign), or 120 K (23%; +40 K) if their carbon can become graphite, against 85 K for guessing their median. Many of the published ones are only upper bounds, and one is disputed. On the old cases, which are no test of the changes, it grew the metal in 19 of the 24 that did (RPBE in 4, and rev-vdW-DF2 in 2 if every adsorbate crowds every other), and wrongly in 3 of the 11 that didn't. It was off by 78 K (16%; +58 K) in 18 lowest reported temperatures of growth, against 47 K for guessing, and by 267 K (50%; +255 K) in 8 of decomposition, or 126 K (24%; +37 K) with graphite, against 86 K. Temperatures outside 50 to 650 °C count as those ends, and without graphite 9 of the 15 precursors didn't decompose below 650 °C. Most of the processes that grew the metal burn the ligands of Ru, Rh or Ir, and none confirms the model's growth from a chloride, or of a silicide or an aluminide.", "The model also missed our pass mark on published processes for Co, Cu, Ni, Pt, W and four nitrides, with no silicide or aluminide among them. They were listed beforehand, but the model was then changed after runs on closely related cycles, and a few weren't calculated. In rev-vdW-DF2 it grew the metal in 13 of 15 that did (7 if every adsorbate crowds every other, and 4 in RPBE), though two of those were only a Cu precursor's own decomposition. The count stayed at 13 until more of nitrogen's steps were added, which made it 14, but that came after these results had been seen, so the gain is no test. It grew the metal in just 2 of 12 more that had been set aside as poorer tests. It grew a conducting nitride in 2 of 10 that did, and only from 450 °C. Of 28 that gave an oxide, another nitride or nothing, it wrongly grew the conductor in 11 (4 with that crowding), and nothing in 14. With O₂ or O₃ as the only co-reactant, all 12 processes of Co, Cu, Ni and W really gave oxides, but it gave the metal in 7. It was off by a mean 122 K (23% of the absolute temperature; +89 K with its sign) in 11 lowest reported temperatures of growth, most of all on the nitrides, against 79 K for guessing their median. In 11 temperatures of decomposition, many only bounds and none on Cu or Ni, it was off by 264 K (51%; +264 K), or 135 K (26%; +84 K) with graphite, against 66 K. Those figures count as 650 °C the 2 that didn't grow below that, and the 7 that didn't decompose (1 with graphite).", "Against the tabulated enthalpies of 26 whole reactions of 12 precursors (halides, carbonyls and RuO₄), for each molecule of precursor, the mean absolute error was 1.57 eV (47% of the mean size) in rev-vdW-DF2, 1.59 (47%) in r²SCAN+rVV10, 1.94 (57%) in optB88-vdW and 1.76 (52%) in RPBE. Every one was too far uphill in every method, so the methods' spread doesn't show this error. VASP repeated three of them in all but RPBE, and was a further 0.05 to 0.36 eV uphill (2% to 13% of the error). In rev-vdW-DF2, 93 differences between them of over 0.3 eV (5.1 on average) were 15% off, and 95% had the right sign. So rev-vdW-DF2 missed our pass mark (0.5 eV and 15%). For 3 that burn two precursors' ligands, the mean absolute error was 5.53 eV (8.9% of the mean size) in rev-vdW-DF2, 4.46 (7.1%) in r²SCAN+rVV10, 5.67 (9.1%) in optB88-vdW and 4.88 (7.8%) in RPBE. So rev-vdW-DF2 missed our pass mark (the same).", "Against 15 barriers of small molecules on Ru, Rh, Ir and NiAl, derived from measurements (three are those of functionals that match molecular beams, one of them RPBE), the mean absolute error was 0.41 eV (46% of the mean size) in rev-vdW-DF2, 0.50 (55%) in r²SCAN+rVV10, 0.35 (39%) in optB88-vdW and 0.16 (18%) in RPBE. On average rev-vdW-DF2 put the 7 from the gas 0.56 eV (77%) too low, the 5 splittings on the surface 0.29 eV (31%) too low and the 3 recombinations 0.28 eV (22%) too high. In rev-vdW-DF2, 29 differences between them of over 0.2 eV (0.87 on average) were 58% off, and 86% had the right sign. So rev-vdW-DF2 missed our pass mark (0.2 eV and 25%, with differences under 50% off and 85% right in sign). RPBE met it. Trends between faces are barely tested. No measured case had a halogen, a precursor or a large ligand, or was on Mo or a silicide.", "Against 9 binding energies of H, O and small molecules on Ru, Rh and Ir, derived from measurements, the mean absolute error was 0.33 eV (29% of the mean size) in rev-vdW-DF2, 0.49 (43%) in r²SCAN+rVV10, 0.33 (29%) in optB88-vdW and 0.29 (25%) in RPBE. In rev-vdW-DF2, all of them were too strong. RPBE's error is mostly that of NH₃ and two alkanes, which it binds too weakly or not at all. In rev-vdW-DF2, 7 differences between them of over 0.2 eV (0.61 on average) were 25% off, and 100% had the right sign. So rev-vdW-DF2 missed our pass mark (0.2 eV and 25%, with differences under 50% off and 85% right in sign). Trends between faces are barely tested. No measured case had a halogen, a precursor or a large ligand, or was on Mo or a compound."], "this_network": {"fragments": 92, "steps": {"with a saddle": 162, "with no saddle on their lowest proposed path": 1, "with an estimated top": 2}, "layers": 13}, "how_steps_are_given": "Each functional's list is the reaction energy and the barrier (electronic, in eV), and log10 of the rate constant per second at 200, 300 and 400 °C. All are for the bare face, and count from reactants that lie apart, so crowding changes them. A rate is the constant times each reactant's coverage, and a landing's is for one site at its dose's pressure. The bonds and the prefactor are rev-vdW-DF2's, and the prefactor goes with the electronic barrier at 300 °C. The lists of fastest steps rank only scissions, chosen transfers and desorption, and not additions or most other reverse steps, which may be faster.", "cycle": {"simulation": "rev-vdW-DF2's at 50 °C", "outcome": "unlimited growth, with solid C favoured", "its last cycle's balance for each Cu atom, to two figures, without traces but with side reactions, which an endless supply of gas can make huge": "1.3 Cu(P(CH3)3)(acac)(g) + 200000 O3(g) + 0.05 H2(g) → Cu(s) + 0.31 Cu(acac)2(g) + 0.27 CH3C(O)CHCO(g) + 0.39 CH3C(O)CHO(g) + 1.3 P(CH3)3(g) + 0.96 CO2(g) + 0.15 HCHO(g) + 0.093 CO(g) + 300000 O2(g) + 0.99 H2O(g)", "route": "One closed route along that cycle's net flows, for one unit of Cu. Others run beside it, so its net reaction needn't be the balance. On balance this route takes up no H2.", "net": {"reaction": "Cu(P(CH3)3)(acac)(g) + 11/2 O3(g) → Cu(s) + CH3C(O)CHO(g) + P(CH3)3(g) + 2 CO2(g) + 11/2 O2(g) + 3/2 H2O(g)", "electronic energy, and free energy at 200, 300 and 400 °C with each gas at 1 bar, in eV": {"rev-vdW-DF2": [-17.25, -20.43, -21.09, -21.73], "r²SCAN+rVV10": [-19.73, -22.91, -23.57, -24.21], "optB88-vdW": [-17.49, -20.67, -21.33, -21.97], "RPBE": [-18.13, -21.31, -21.97, -22.61]}, "agreement": "The functionals agree on the sign at 300 °C, where they differ by up to 2.48 eV, or 11% of its mean size.", "by_other_methods": {"about": "Enthalpy at 298 K, partly from measurement. The gases and the solid's free atoms are in each method, in Gaussians, with rev-vdW-DF2's vibrations. The atoms condense by their elements' measured enthalpies of sublimation (CRC Handbook, 2000), and a compound forms from its elements in rev-vdW-DF2. It has no spin–orbit coupling, whose lowering of a heavy atom would put deposition further downhill. No rate or simulation uses it. Against the tabulated enthalpies of 12 reductions of gaseous halides and oxides by H₂, the mean absolute error was 0.46 eV (20% of the mean size) in ωB97M-V, 0.55 (23%) in ωB97M(2) and 0.35 (15%) in CCSD(T). So ωB97M-V missed our pass mark (0.5 eV and 15%). On the 26 reactions by which the slabs' methods were checked, the mean absolute error was 0.72 eV (21% of the mean size) in ωB97M-V, 0.85 (25%) in ωB97M(2) and 0.32 (9.4%) in CCSD(T). On the 3 that burn ligands, the mean absolute error was 1.68 eV (2.7% of the mean size) in ωB97M-V, 1.68 (2.7%) in ωB97M(2) and 0.32 (2.1%) in CCSD(T) (on the 1 that gave a value). No scored case had Rh or Ir.", "enthalpy_at_25_°C_eV": {"CCSD(T)": -19.26, "ωB97M-V": -21.08, "ωB97M(2)": -20.58}}}, "doses": [{"dose": "Cu(P(CH3)3)(acac)", "sum": "Cu(P(CH3)3)(acac)(g) + P(CH3)3* + 1/2 O* → Cu(CH3C(O)CHC(CH2)O)(P(CH3)3)* + P(CH3)3(g) + 1/2 H2O(g)", "steps": [{"step": "Cu(P(CH3)3)(acac)(g) → Cu(P(CH3)3)(acac)*", "rev-vdW-DF2": [-1.8, 0.0, 3.7, 3.7, 3.6], "r²SCAN+rVV10": [-2.34, 0.0, 3.7, 3.7, 3.6], "optB88-vdW": [-2.01, 0.0, 3.7, 3.7, 3.6], "RPBE": [0.26, 0.26, -4.7, -4.1, -3.6]}, {"step": "P(CH3)3* → P(CH3)3(g)", "rev-vdW-DF2": [1.46, 1.46, 1.7, 4.2, 6.0], "r²SCAN+rVV10": [1.77, 1.77, -1.5, 1.5, 3.7], "optB88-vdW": [1.51, 1.51, 1.2, 3.8, 5.6], "RPBE": [0.48, 0.48, 12.2, 12.8, 13.1], "log10_prefactor": 17.1}, {"step": "Cu(P(CH3)3)(acac)* + O* → Cu(CH3C(O)CHC(CH2)O)(P(CH3)3)* + OH*", "rev-vdW-DF2": [-0.23, 0.44, 8.8, 9.3, 9.7], "r²SCAN+rVV10": [-0.44, 0.42, 8.9, 9.5, 9.9], "optB88-vdW": [-0.15, 0.49, 8.2, 8.9, 9.4], "RPBE": [0.11, 0.65, 6.5, 7.4, 8.1], "bonds_at_the_saddle": "C–H 1.42 Å, H–O 1.20 Å", "log10_prefactor": 13.2}, {"step": "2 OH* → H2O* + O*", "times": "1/2", "rev-vdW-DF2": [0.55, 0.55, 8.4, 9.3, 9.9], "r²SCAN+rVV10": [0.78, 0.78, 5.9, 7.5, 8.5], "optB88-vdW": [0.56, 0.56, 8.3, 9.3, 9.8], "RPBE": [0.26, 0.34, 10.2, 10.7, 11.0], "bonds_at_the_saddle": "O–H 1.38 Å, H–O 1.11 Å", "log10_prefactor": 14.2}, {"step": "H2O* → H2O(g)", "times": "1/2", "rev-vdW-DF2": [0.31, 0.31, 11.7, 12.1, 12.3], "r²SCAN+rVV10": [0.44, 0.44, 10.2, 10.8, 11.3], "optB88-vdW": [0.32, 0.32, 11.5, 11.9, 12.2], "RPBE": [-0.04, 0.0, 13.0, 13.1, 13.1], "log10_prefactor": 14.8}]}, {"dose": "O3", "sum": "Cu(CH3C(O)CHC(CH2)O)(P(CH3)3)* + 11/2 O3(g) → Cu(s) + CH3C(O)CHO(g) + P(CH3)3* + 2 CO2(g) + 11/2 O2(g) + H2O(g) + 1/2 O*", "steps": [{"step": "Cu(CH3C(O)CHC(CH2)O)(P(CH3)3)* → Cu(P(CH3)3)* + CH3C(O)CHC(CH2)O*", "rev-vdW-DF2": [0.44, 0.44, 8.2, 8.9, 9.4], "r²SCAN+rVV10": [0.4, 0.4, 8.4, 9.1, 9.5], "optB88-vdW": [0.5, 0.5, 7.6, 8.6, 9.2], "RPBE": [0.32, 0.44, 7.6, 8.4, 8.9], "bonds_at_the_saddle": "Cu–O 3.11 Å", "log10_prefactor": 12.8}, {"step": "Cu(P(CH3)3)* → Cu* + P(CH3)3*", "rev-vdW-DF2": [0.17, 0.7, 5.1, 6.4, 7.3], "r²SCAN+rVV10": [0.14, 0.63, 5.8, 6.9, 7.7], "optB88-vdW": [0.17, 0.71, 5.0, 6.3, 7.2], "RPBE": [0.54, 1.05, 1.4, 3.3, 4.6], "bonds_at_the_saddle": "Cu–P 2.43 Å", "log10_prefactor": 12.5}, {"step": "O3(g) → O3*", "times": "11/2", "rev-vdW-DF2": [-2.43, 0.0, 5.1, 5.0, 5.0], "r²SCAN+rVV10": [-3.0, 0.0, 5.1, 5.0, 5.0], "optB88-vdW": [-2.55, 0.0, 5.1, 5.0, 5.0], "RPBE": [-1.52, 0.0, 5.1, 5.0, 5.0]}, {"step": "O3* → O2* + O*, with no saddle by assumption", "times": "11/2", "note": "Many starts of O3* fell apart as they relaxed on the learned potential PET-MAD, so the simulation lets it split and rejoin with no saddle, beside any path that has one. DFT didn't test that.", "reaction_energy_eV": {"rev-vdW-DF2": -1.63, "r²SCAN+rVV10": -1.96, "optB88-vdW": -1.66, "RPBE": -1.41}}, {"step": "O2* → O2(g)", "times": "11/2", "rev-vdW-DF2": [0.99, 0.99, 6.3, 8.0, 9.2], "r²SCAN+rVV10": [1.16, 1.16, 4.5, 6.6, 8.0], "optB88-vdW": [1.06, 1.06, 5.6, 7.4, 8.7], "RPBE": [0.18, 0.18, 13.0, 13.1, 13.1], "log10_prefactor": 16.8}, {"step": "Cu* → Cu(s)", "reaction_energy_eV": {"rev-vdW-DF2": -0.81, "r²SCAN+rVV10": -0.97, "optB88-vdW": -0.76, "RPBE": -0.7}}, {"step": "CH3C(O)CHC(CH2)O* + O* → CH3C(O)CHC(O)CH2O*", "rev-vdW-DF2": [-0.1, 0.87, 4.0, 5.6, 6.8], "r²SCAN+rVV10": [0.1, 1.11, 1.3, 3.4, 4.9], "optB88-vdW": [-0.17, 0.77, 5.1, 6.5, 7.5], "RPBE": [-0.33, 0.7, 5.7, 7.1, 8.0], "bonds_at_the_saddle": "C–O 2.26 Å", "log10_prefactor": 13.2}, {"step": "CH3C(O)CHC(O)CH2O* + O* → CH3C(O)CHC(O)CHO* + OH*", "rev-vdW-DF2": [-0.19, 0.72, 6.6, 7.7, 8.5], "r²SCAN+rVV10": [-0.22, 0.89, 4.9, 6.3, 7.3], "optB88-vdW": [-0.09, 0.76, 6.2, 7.4, 8.2], "RPBE": [-0.04, 0.68, 7.0, 8.1, 8.8], "bonds_at_the_saddle": "C–H 1.30 Å, H–O 1.34 Å", "log10_prefactor": 14.1}, {"step": "CH3C(O)CHC(O)CHO* + O* → CH3C(O)CHC(O)CO* + OH*", "rev-vdW-DF2": [-0.1, 0.97, 5.5, 7.1, 8.2], "r²SCAN+rVV10": [0.04, 1.31, 1.8, 4.1, 5.7], "optB88-vdW": [-0.1, 0.91, 6.1, 7.6, 8.7], "RPBE": [-0.42, 0.42, 11.3, 11.9, 12.4], "bonds_at_the_saddle": "C–H 1.50 Å, H–O 1.12 Å", "log10_prefactor": 15.6}, {"step": "CH3C(O)CHC(O)CO* → CH3C(O)CHCO* + CO*", "rev-vdW-DF2": [-0.29, 0.59, 7.8, 8.8, 9.6], "r²SCAN+rVV10": [-0.35, 0.59, 7.7, 8.8, 9.5], "optB88-vdW": [-0.27, 0.6, 7.7, 8.7, 9.5], "RPBE": [-0.48, 0.55, 8.2, 9.2, 9.9], "bonds_at_the_saddle": "C–C 1.88 Å", "log10_prefactor": 14.0}, {"step": "2 OH* → H2O* + O*", "values": "as above"}, {"step": "CH3C(O)CHCO* + O* → CH3C(O)CHC(O)O*", "rev-vdW-DF2": [-0.88, 0.33, 9.8, 10.5, 10.9], "r²SCAN+rVV10": [-0.89, 0.53, 7.8, 8.8, 9.5], "optB88-vdW": [-0.86, 0.27, 10.5, 11.0, 11.4], "RPBE": [-0.78, 0.08, 12.5, 12.7, 12.8], "bonds_at_the_saddle": "C–O 2.48 Å", "log10_prefactor": 13.4}, {"step": "CH3C(O)CHC(O)O* → CH3C(CH)O* + CO2*", "rev-vdW-DF2": [0.18, 0.76, 6.0, 7.4, 8.4], "r²SCAN+rVV10": [0.41, 0.86, 4.9, 6.5, 7.6], "optB88-vdW": [0.2, 0.77, 5.8, 7.2, 8.2], "RPBE": [-0.5, 0.63, 7.3, 8.5, 9.3], "bonds_at_the_saddle": "C–C 2.09 Å", "log10_prefactor": 14.0}, {"step": "CH3C(CH)O* + O* → CH3C(O)CHO*", "rev-vdW-DF2": [-0.31, 1.14, 0.7, 2.9, 4.4], "r²SCAN+rVV10": [-0.16, 1.36, -1.6, 0.9, 2.7], "optB88-vdW": [-0.33, 1.11, 1.1, 3.1, 4.6], "RPBE": [-0.25, 1.12, 0.9, 3.0, 4.5], "bonds_at_the_saddle": "C–O 2.05 Å", "log10_prefactor": 12.9}, {"step": "CH3C(O)CHO* → CH3C(O)CHO(g)", "rev-vdW-DF2": [1.13, 1.13, 7.2, 9.2, 10.5], "r²SCAN+rVV10": [1.67, 1.67, 1.5, 4.4, 6.5], "optB88-vdW": [1.17, 1.17, 6.9, 8.9, 10.3], "RPBE": [-0.18, 0.0, 13.0, 13.1, 13.1], "log10_prefactor": 19.1}, {"step": "CO* + O* → CO2*", "rev-vdW-DF2": [-0.66, 0.68, 6.0, 7.2, 8.1], "r²SCAN+rVV10": [-0.32, 0.81, 4.6, 6.1, 7.1], "optB88-vdW": [-0.69, 0.65, 6.3, 7.5, 8.3], "RPBE": [-1.24, 0.62, 6.6, 7.7, 8.6], "bonds_at_the_saddle": "C–O 1.73 Å", "log10_prefactor": 13.2}, {"step": "CO2* → CO2(g)", "times": "2", "rev-vdW-DF2": [0.14, 0.14, 12.6, 12.7, 12.8], "r²SCAN+rVV10": [0.21, 0.21, 11.9, 12.1, 12.2], "optB88-vdW": [0.19, 0.19, 12.1, 12.3, 12.4], "RPBE": [-0.08, 0.0, 13.0, 13.1, 13.1], "log10_prefactor": 14.0}, {"step": "H2O* → H2O(g)", "values": "as above"}]}]}, "competing_reactions": {"fastest_steps_of_each_reactant_and_ligand": {"Cu(P(CH3)3)(acac)*": [{"step": "Cu(P(CH3)3)(acac)* → Cu(P(CH3)3)* + acac*", "rev-vdW-DF2": [0.33, 0.37, 9.1, 9.7, 10.2], "r²SCAN+rVV10": [0.28, 0.33, 9.5, 10.1, 10.5], "optB88-vdW": [0.36, 0.37, 9.0, 9.7, 10.2], "RPBE": [0.06, 0.37, 9.0, 9.7, 10.2], "bonds_at_the_saddle": "Cu–O 2.34 Å", "log10_prefactor": 13.0}, {"step": "Cu(P(CH3)3)(acac)* + O* → Cu(CH3C(O)CHC(CH2)O)(P(CH3)3)* + OH*", "values": "as above"}, {"step": "Cu(P(CH3)3)(acac)* → Cu(acac)* + P(CH3)3*", "rev-vdW-DF2": [-0.07, 0.37, 8.0, 8.7, 9.2], "r²SCAN+rVV10": [-0.1, 0.32, 8.6, 9.2, 9.6], "optB88-vdW": [0.0, 0.39, 7.8, 8.6, 9.1], "RPBE": [-0.36, 0.61, 5.4, 6.6, 7.4], "bonds_at_the_saddle": "Cu–P 2.53 Å", "log10_prefactor": 12.0}, {"step": "Cu(P(CH3)3)(acac)* → Cu(P(CH3)3)(acac)(g)", "rev-vdW-DF2": [1.8, 1.8, -0.5, 2.7, 4.9], "r²SCAN+rVV10": [2.34, 2.34, -6.2, -2.0, 1.0], "optB88-vdW": [2.01, 2.01, -2.7, 0.9, 3.4], "RPBE": [-0.26, 0.0, 13.0, 13.1, 13.1], "log10_prefactor": 18.6}], "O3*": [{"step": "O3* → O2* + O*", "rev-vdW-DF2": [-1.63, 0.03, 12.7, 12.8, 12.8], "r²SCAN+rVV10": [-1.96, 0.07, 12.4, 12.5, 12.6], "optB88-vdW": [-1.66, 0.03, 12.8, 12.8, 12.8], "RPBE": [-1.41, 0.04, 12.6, 12.7, 12.7], "bonds_at_the_saddle": "O–O 1.64 Å", "log10_prefactor": 13.1}, {"step": "O3* → O3(g)", "rev-vdW-DF2": [2.43, 2.43, -8.5, -4.1, -1.1], "r²SCAN+rVV10": [3.0, 3.0, -14.6, -9.1, -5.3], "optB88-vdW": [2.55, 2.55, -9.8, -5.2, -2.0], "RPBE": [1.52, 1.52, 1.2, 3.9, 5.7], "log10_prefactor": 17.2}], "H2*": [{"step": "H2* → H2(g)", "rev-vdW-DF2": [0.04, 0.04, 11.2, 11.1, 11.0], "r²SCAN+rVV10": [0.05, 0.05, 11.1, 11.1, 11.0], "optB88-vdW": [0.05, 0.05, 11.1, 11.0, 11.0], "RPBE": [-0.02, 0.0, 11.9, 11.6, 11.5], "log10_prefactor": 11.4}, {"step": "H2* → 2 H*", "rev-vdW-DF2": [-0.37, 0.55, 4.8, 5.6, 6.2], "r²SCAN+rVV10": [-0.67, 0.33, 7.1, 7.5, 7.7], "optB88-vdW": [-0.27, 0.67, 3.5, 4.6, 5.3], "RPBE": [-0.19, 0.75, 2.7, 3.9, 4.7], "bonds_at_the_saddle": "H–H 1.00 Å", "log10_prefactor": 10.4}], "acac*": [{"step": "acac* + O* → CH3C(O)CHC(CH2)O* + OH*", "rev-vdW-DF2": [-0.13, 0.46, 8.0, 8.6, 9.1], "r²SCAN+rVV10": [-0.33, 0.42, 8.5, 9.0, 9.4], "optB88-vdW": [-0.01, 0.51, 7.5, 8.2, 8.7], "RPBE": [0.37, 0.72, 5.2, 6.3, 7.1], "bonds_at_the_saddle": "C–H 1.44 Å, H–O 1.20 Å", "log10_prefactor": 12.7}, {"step": "acac* → CH3C(O)CHC(CH2)O* + H*", "rev-vdW-DF2": [0.44, 1.16, 1.4, 3.2, 4.5], "r²SCAN+rVV10": [0.18, 1.05, 2.5, 4.1, 5.3], "optB88-vdW": [0.57, 1.29, -0.1, 2.0, 3.5], "RPBE": [0.95, 1.57, -3.0, -0.4, 1.4], "bonds_at_the_saddle": "C–H 1.68 Å", "log10_prefactor": 13.4}, {"step": "acac* → CH3C(CH)O* + CH3CO*", "rev-vdW-DF2": [1.1, 1.28, -0.8, 1.4, 3.1], "r²SCAN+rVV10": [1.03, 1.26, -0.6, 1.6, 3.2], "optB88-vdW": [1.2, 1.38, -1.9, 0.6, 2.3], "RPBE": [1.09, 1.5, -3.2, -0.5, 1.4], "bonds_at_the_saddle": "C–C 2.19 Å", "log10_prefactor": 12.7}], "P(CH3)3*": [{"step": "P(CH3)3* → P(CH3)3(g)", "values": "as above"}, {"step": "P(CH3)3* → P(CH3)2* + CH3*", "rev-vdW-DF2": [0.85, 1.66, -4.4, -1.4, 0.7], "r²SCAN+rVV10": [0.63, 1.66, -4.4, -1.4, 0.8], "optB88-vdW": [0.95, 1.71, -4.9, -1.8, 0.4], "RPBE": [1.01, 1.84, -6.2, -2.9, -0.5], "bonds_at_the_saddle": "C–P 2.58 Å", "log10_prefactor": 13.3}]}, "the_precursor_alone": {"about": "One dose and purge of the precursor on the clean face at 400 °C, in rev-vdW-DF2's simulation.", "gases_given_off_less_taken_up_per_nm2": {"Cu(P(CH3)3)(acac)(g)": -88, "P(CH3)3(g)": 88, "Cu(acac)2(g)": 38, "CH2CO(g)": 6.7, "Hacac(g)": 5.1, "H2O(g)": 2.6, "CH3CCH(g)": 2.4}, "left_on_each_nm2": {"CH3C(C)O*": 2.9, "CH2CC*": 1.2, "O*": 1.1, "CH3CC*": 0.084, "CH3C(CH)O*": 0.054}, "one_of_its_routes": "Cu(P(CH3)3)(acac)(g) → 1/2 Cu(s) + 1/2 Cu(acac)2(g) + P(CH3)3(g)", "steps": [{"step": "Cu(P(CH3)3)(acac)(g) → Cu(P(CH3)3)(acac)*", "values": "as above"}, {"step": "Cu(P(CH3)3)(acac)* → Cu(acac)* + P(CH3)3*", "values": "as above"}, {"step": "Cu(acac)* → Cu* + acac*", "times": "1/2", "rev-vdW-DF2": [0.57, 0.67, 5.7, 7.0, 7.8], "r²SCAN+rVV10": [0.52, 0.65, 5.9, 7.1, 7.9], "optB88-vdW": [0.53, 0.62, 6.3, 7.4, 8.2], "RPBE": [0.96, 1.08, 1.3, 3.3, 4.7], "bonds_at_the_saddle": "Cu–O 2.54 Å", "log10_prefactor": 12.8}, {"step": "Cu(acac)* + acac* → Cu(acac)2*", "times": "1/2", "rev-vdW-DF2": [0.04, 0.14, 10.9, 11.1, 11.3], "r²SCAN+rVV10": [0.05, 0.14, 10.8, 11.1, 11.3], "optB88-vdW": [-0.02, 0.09, 11.4, 11.6, 11.7], "RPBE": [0.54, 0.54, 7.2, 8.2, 9.0], "bonds_at_the_saddle": "Cu–O 2.41 Å", "log10_prefactor": 12.4}, {"step": "Cu(acac)2* → Cu(acac)2(g)", "times": "1/2", "rev-vdW-DF2": [1.55, 1.55, 1.6, 4.4, 6.4], "r²SCAN+rVV10": [2.0, 2.0, -3.2, 0.4, 2.9], "optB88-vdW": [1.8, 1.8, -1.0, 2.2, 4.5], "RPBE": [-0.94, 0.0, 13.0, 13.1, 13.1], "log10_prefactor": 18.0}, {"step": "P(CH3)3* → P(CH3)3(g)", "values": "as above"}, {"step": "Cu* → Cu(s)", "times": "1/2", "values": "as above"}]}, "by_thermodynamics": {"about": "Each reactant's most favourable overall reaction by itself or with the film, whatever its rate, among the calculated solids and this network's gases, by rev-vdW-DF2's free energy at 300 °C.", "Cu(P(CH3)3)(acac)": {"reaction": "2 Cu(s) + Cu(P(CH3)3)(acac)(g) → Cu3P(s) + 3 C(s) + CO2(g) + 4 CH4(g)", "electronic energy, and free energy at 200, 300 and 400 °C with each gas at 1 bar, in eV": {"rev-vdW-DF2": [-2.34, -4.97, -5.47, -5.94], "r²SCAN+rVV10": [-2.42, -5.05, -5.55, -6.03], "optB88-vdW": [-2.23, -4.86, -5.36, -5.83], "RPBE": [-2.19, -4.82, -5.31, -5.79]}, "agreement": "The functionals agree on the sign at 300 °C, where they differ by up to 0.24 eV, or 4% of its mean size."}, "O3": {"reaction": "6 Cu(s) + O3(g) → 3 Cu2O(s)", "electronic energy, and free energy at 200, 300 and 400 °C with each gas at 1 bar, in eV": {"rev-vdW-DF2": [-5.54, -4.78, -4.64, -4.49], "r²SCAN+rVV10": [-6.23, -5.47, -5.32, -5.18], "optB88-vdW": [-6.18, -5.42, -5.28, -5.13], "RPBE": [-4.46, -3.7, -3.56, -3.41]}, "agreement": "The functionals agree on the sign at 300 °C, where they differ by up to 1.76 eV, or 37% of its mean size."}, "H2": "none"}, "decomposition_in_the_gas": {"method": "Single points in Gaussian bases in our DFT code, on PBE0-D3(BJ) structures, for the single steps that a search with the learned potential OrbMol-v2 found likeliest. Saddles have transition-state theory's rates, and bonds that break without one a ceiling, from rejoining at every collision. The rates are for 10 Pa of the vapour in 100 Pa of N2, and are forward ones alone, so less is lost where the products rejoin. Surfaces, chains and routes of several steps aren't counted, and can be far faster. Against 5 measured rates of silanes' and aluminium alkyls' eliminations at high pressure, the rates were off by a mean factor of 18.1 in ωB97M-V, 19.8 in PBE0-D3(BJ) and 86.0 in r²SCAN-D4. As free-energy barriers, in ωB97M-V, 8 differences between them of over 0.2 eV (0.68 on average) were 29% off, and 100% had the right sign. So ωB97M-V missed our pass mark (tenfold, with differences under 50% off and 85% right in sign). No transition metal's rate was checked, nor the slowing at low pressure. These rates aren't in the simulation.", "Cu(P(CH3)3)(acac)": {"fastest_at_400_°C": "Cu(P(CH3)3)(acac) → Cu(acac) + P(CH3)3", "log10 of a ceiling on the calculated channels' forward rate per second at 200, 300 and 400 °C": {"ωB97M-V": [-0.7, 2.6, 4.8], "PBE0-D3(BJ)": [-2.0, 1.4, 3.9], "r²SCAN-D4": [-4.5, -0.6, 2.1], "ωB97M(2)": [-3.0, 0.6, 3.1], "CCSD(T)": [-1.6, 1.8, 4.1]}}, "O3": {"fastest_at_400_°C": "O3 → O2 + O", "log10 of a ceiling on the calculated channels' forward rate per second at 200, 300 and 400 °C": {"ωB97M-V": [0.5, 1.8, 2.7], "PBE0-D3(BJ)": [0.5, 1.8, 2.7], "r²SCAN-D4": [-1.4, 0.2, 1.4], "ωB97M(2)": [0.3, 1.6, 2.5], "CCSD(T)": [-1.6, 0.1, 1.3]}}, "H2": {"fastest_at_400_°C": "H2 → 2 H", "log10 of a ceiling on the calculated channels' forward rate per second at 200, 300 and 400 °C": {"ωB97M-V": [-39.8, -31.6, -25.8], "PBE0-D3(BJ)": [-38.0, -30.1, -24.5], "r²SCAN-D4": [-39.4, -31.3, -25.6], "ωB97M(2)": [-39.8, -31.6, -25.8], "CCSD(T)": [-40.2, -31.9, -26.1]}}}}, "simulated_growth": {"about": "Simulated every 25 °C. Growth is the metal's atoms a nm² in the last cycle, and counts from 0.15. It's unlimited, as in chemical vapour deposition, if it's over 30 or if a dose of the precursor by itself still deposits over a quarter as much after 200 to 1,900 s of it, on the shared steps, which lack any traps or routes that this cycle's add. That deposit may then still be changing, by tenfold or more. What one reactant deposits otherwise is named at about that share, and etching is a net loss of the metal. Such rates assume an endless supply of gas. Self-limited growth needn't be saturated, since the cycle may clear the residues that stop a reactant by itself. A window is where growth is self-limited, the metal's share of the deposit is within 9 at.% of the film's, the precursor doesn't go on depositing with its residues, and no foreign solid is named. One is named only if it's favoured at the end of every dose (in unlimited growth, of the precursor's), among the elements and the incomplete set of compounds, nearly all binary, that were calculated. The face also has to hold over one atom a nm² of each of its foreign elements, even if only in whole ligands, so a solid may be favoured within a window too. Of several, the one that gains most for each of its atoms is named, though another may be more stable. All four functionals put every checked deposition from a halide, a carbonyl or RuO4 too far uphill, by about half of its enthalpy's mean size, so a lack of growth, or etching, may be false even where they agree.", "doubt": "The precursor's carbon has no sink in the model's main runs, so any that stays shuts the face, and limits the growth by assumption. A lack of deposition by the precursor alone, or a window's upper end, is therefore no sign that it's stable. In the other limit, if its carbon can also become graphite with no barrier, which may be too easy, the precursor alone first goes on depositing at 50 °C in rev-vdW-DF2. Only bare C atoms and chains become graphite, so any other fragments can jam the face, and delay that by over 100 K. CuO leaves as fast as its vapour pressure in the model allows at 600 to 650 °C in RPBE. That rate is an upper bound, and the pressure can be several powers of ten off, so any etching, onset or end of growth there is unsure. Near or below the simulated amounts of O*, DFT's layers rebuild the face or react, so their saturation is unsure, and a real face may go on reacting.", "rev-vdW-DF2": {"outcomes": {"50 to 100 °C": "unlimited growth, with solid C favoured", "125 °C": "unlimited growth", "150 to 650 °C": "unlimited growth, with solid C favoured"}, "°C": [100, 150, 200, 250, 300, 350, 400], "Cu in a cycle": [140, 2500, 77000, 18000, 1300, 640, 2300], "Cu from the precursor alone, with no sink for its carbon": [19000, 2100, 0.0054, 0, 0.014, 0.017, 0], "Cu from the precursor alone, if its residues can form solids, and its carbon graphite, with no barrier": [19000, 2100, 0.0055, 0, 0.014, 0.017, 0], "still_changing_in_the_last_cycle": "550 to 575 °C", "C left in broken ligands by its first dose": [0.78, 3.4, 10, 17, 17, 14, 13]}, "r²SCAN+rVV10": {"outcomes": {"50 °C": "no growth of Cu, with solid CuO favoured", "75 to 150 °C": "unlimited growth", "175 to 650 °C": "unlimited growth, with solid C favoured"}, "°C": [100, 150, 200, 250, 300, 350, 400], "Cu in a cycle": [310, 610, 58000, 53000, 3300, 340, 270], "Cu from the precursor alone, with no sink for its carbon": [2600, 13000, 0, 0, 0, 0.0063, 0.011], "Cu from the precursor alone, if its residues can form solids, and its carbon graphite, with no barrier": [2600, 13000, 0, 0, 0, 0.01, 0.021], "C left in broken ligands by its first dose": [4.6, 7.6, 13, 12, 17, 17, 16], "at_50_°C_where_the_cycles_give_no_growth": {"left_on_each_nm2": {"O*": 8.8, "H*": 7.0, "CuO(acac)*": 1.9, "CH3C(O)O*": 0.25}, "most_limiting_step": "Cu(P(CH3)3)(acac)* + O* → Cu(CH3C(O)CHC(CH2)O)(P(CH3)3)* + OH*, in the dose and purge of Cu(P(CH3)3)(acac). Its barrier on the bare face is 0.42 eV. Made ten times faster both ways, it raises the growth a few cycles later from 0.043 to 88, the most of 42 tried that pile up no residue. Over the last 20 of 200 more cycles the mean growth is 88 with that haste, and 0.043 without."}}, "optB88-vdW": {"outcomes": {"50 °C": "unlimited growth", "75 to 100 °C": "unlimited growth, with solid C favoured", "125 to 150 °C": "unlimited growth", "175 to 650 °C": "unlimited growth, with solid C favoured"}, "°C": [100, 150, 200, 250, 300, 350, 400], "Cu in a cycle": [2000, 70000, 75000, 48000, 3900, 570, 690], "Cu from the precursor alone, with no sink for its carbon": [56000, 74000, 0.02, 0.01, 0.029, 0.029, 0], "the same if its residues can form solids": [56000, 74000, 0.025, 0.017, 0.029, 0.062, 0.11], "Cu from the precursor alone, if its residues can form solids, and its carbon graphite, with no barrier": [56000, 74000, 0.025, 0.017, 0.029, 0.062, 0.12], "still_changing_in_the_last_cycle": "600 °C", "C left in broken ligands by its first dose": [0.081, 0.45, 4.9, 16, 17, 15, 12]}, "RPBE": {"outcomes": {"50 to 225 °C": "no growth of Cu, with solid CuO favoured", "250 to 275 °C": "no growth of Cu, with solid Cu2O favoured", "300 to 600 °C": "no growth of Cu", "625 to 650 °C": "etching"}, "°C": [100, 150, 200, 250, 300, 350, 400], "Cu in a cycle": [0, 0, 0, 0, 0, 0, 0], "Cu from the precursor alone, with no sink for its carbon": [0, 0, 0, 0, 0, 0, 0], "Cu from the precursor alone, if its residues can form solids, and its carbon graphite, with no barrier": [0, 0, 0, 0, 0, 0, 0], "C left in broken ligands by its first dose": [0, 0, 0, 0, 0, 0, 0], "at_400_°C_where_the_cycles_give_no_growth": {"left_on_each_nm2": {}, "most_limiting_step": "Cu(P(CH3)3)(acac)* → Cu(P(CH3)3)* + acac*, in the dose and purge of Cu(P(CH3)3)(acac). Its barrier on the bare face is 0.37 eV. Made ten times faster both ways, it raises the growth a few cycles later from 5.7e-06 to 4.7e-05, the most of 37 tried that pile up no residue. Over the last 20 of 200 more cycles the mean growth is 4.7e-05 with that haste, and 5.7e-06 without."}}, "rev-vdW-DF2, if every adsorbate crowds every other": {"50 to 225 °C": "no growth of Cu, with solid CuO favoured", "250 to 650 °C": "unlimited growth, with solid C favoured"}}, "one_simulated_cycle": {"about": "Cycle 23 of rev-vdW-DF2's simulation at 50 °C, on each nm². Only the largest amounts are given.", "doses": [{"dose": "Cu(P(CH3)3)(acac)", "gases_given_off_less_taken_up": {"Cu(P(CH3)3)(acac)(g)": -5.9, "P(CH3)3(g)": 5.7, "H2O(g)": 2.3, "CO2(g)": 1.4, "Cu(acac)2(g)": 1.4, "CH3C(O)CHCO(g)": 1.2, "CO(g)": 0.42}, "left_after_its_purge": {"O*": 4.3, "CH3C(O)O*": 1.6, "Cu(CH3C(O)CHC(CH2)O)(P(CH3)3)*": 0.77, "CH3C(CH)O*": 0.49, "CH3C(O)CHC(CH2)O*": 0.24, "P(CH3)3*": 0.11}}, {"dose": "O3", "gases_given_off_less_taken_up": {"O2(g)": 1400000, "O3(g)": -910000, "CO2(g)": 2.5, "H2O(g)": 2.0, "CH3C(O)CHO(g)": 1.4, "HCHO(g)": 0.38, "P(CH3)3(g)": 0.11}, "left_after_its_purge": {"O*": 12, "CH2C(O)O*": 1.4, "P(CH3)3*": 0.77}}, {"dose": "H2", "gases_given_off_less_taken_up": {"CO2(g)": 0.31, "HCHO(g)": 0.31, "O2(g)": 0.3, "H2(g)": -0.23, "H2O(g)": 0.23, "P(CH3)3(g)": 0.0075}, "left_after_its_purge": {"O*": 10, "CH2C(O)O*": 1.1, "P(CH3)3*": 0.76}}]}, "simulated_window_up_to_400_°C": {"rev-vdW-DF2": "none", "r²SCAN+rVV10": "none", "optB88-vdW": "none", "RPBE": "none", "agreement": "No functional has one.", "rev-vdW-DF2, if every adsorbate crowds every other": "none"}}